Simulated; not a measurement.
{"formula": "CaSc2MgAu4", "space_group": "R-3m", "property": "plasma frequency and Fermi velocity", "method": {"name": "r²SCAN", "program": "The DFT code and BoltzTraP2 26.3.1", "known_error": "In our tests on 28 metals, its plasma frequencies missed the measured ones by 13% in the median and were mostly too high, most of all in the magnets Fe and FeSn, at 1.7 and 2.6 times the measured."}, "notes": ["BoltzTraP2 interpolated the bands from 2480 irreducible k-points. The sums over the Fermi surface are at 300 K, without spin–orbit coupling. The plasma frequency is Drude's, unscreened. All electrons are taken to have one mean free path λ, which isn't calculated. Correlations that make electrons heavier are left out."], "values": {"plasma_frequency_eV": 4.3, "rms_fermi_velocity_1e5_m_per_s": 5.05, "resistivity_times_mean_free_path_1e-16_ohm_m2": 14.6, "lowest_plasma_frequency_eV": 4.24, "highest_plasma_frequency_eV": 4.4, "resistivity_times_mean_free_path_along_best_axis_1e-16_ohm_m2": 14.5, "resistivity_times_mean_free_path_along_worst_axis_1e-16_ohm_m2": 14.7}, "structure": {"cell": {"a": 4.752, "c": 24.378}, "sites": [["Ca", "3a", 0, 0, 0], ["Sc", "6c", 0, 0, 0.245], ["Mg", "3b", 0, 0, 0.5], ["Au", "6c", 0, 0, 0.1269], ["Au", "6c", 0, 0, 0.3872]], "relaxed_in": "r²SCAN", "starting_structure": "a calculated one from the Alexandria database"}, "ground_state": {"method": "r²SCAN", "program": "dft", "energy_above_hull_meV_per_atom": 50, "magnetic_order": "none"}, "notes_on_the_results": {"notes": ["The plasma frequency is 4.24 eV in the ab plane and 4.40 along c, with a root mean square of 4.30. On their own k-mesh, these sums have 0.55 states per eV and atom at the Fermi level.", "The resistivity times λ is 14.7 × 10⁻¹⁶ Ω m² in the ab plane and 14.5 along c, with a harmonic mean of 14.6."]}, "run_times": {"this_property": ["r²SCAN single point with band energies, 2 runs (8 atoms, 256 k-points): 16 s (bands at 58 k-points) and 21 s (bands at 144 k-points) on 4 vCPUs (AMD EPYC).", "r²SCAN single point with band energies, 8 runs (8 atoms, 256 k-points): from 7 s (bands at 320 k-points) to 24 s (bands at 1,240 k-points) on 16 vCPUs (AMD EPYC), summing to 2.0 min.", "BoltzTraP2, band interpolation and Boltzmann transport, 5 runs (8 atoms, 5 bands): from 5 s (58 irreducible k-points) to 38 s (2,480 irreducible k-points) on 4 vCPUs (AMD EPYC), summing to 67 s.", "Together these used 38 vCPU-minutes."]}}